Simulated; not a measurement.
{"formula": "Ca2BeP2", "space_group": "Cmc2_1", "property": "refractive index and optical absorption", "method": {"name": "r²SCAN by independent particles, moved to HSE06's gap, without excitons, local fields, phonons or spin–orbit coupling", "program": "dft", "known_error": "In our tests on 54 crystals with direct gaps over 1.2 eV, it missed the refractive index measured below the gap by 3% on average, while Abbe numbers were about a quarter too high, and absorption near the edge was often only half the measured."}, "notes": ["Coordinates of k are in the reciprocal axes of the conventional cell."], "caution": "Some of these results are doubtful; see the notes after them.", "values": {"refractive_index_at_long_wavelengths": 2.79, "electronic_permittivity": 7.8, "refractive_index_at_589_nm": 3.37, "refractive_index_at_589_nm_by_polarisation": {"along a": 3.47, "along b": 3.24, "along c": 3.42}, "birefringence_at_long_wavelengths": 0.08, "birefringence_at_589_nm": 0.228, "abbe_number": null, "onset_of_direct_absorption_at_1_per_μm_eV": 1.73, "onset_above_band_gap_eV": 1.28, "onset_of_direct_absorption_at_10_per_μm_eV": 2.28, "direct_absorption_at_589_nm_per_μm": 5.5, "efficiency_of_an_ideal_solar_cell_0.5_μm_thick_by_direct_absorption_percent": 3.3}, "structure": {"cell": {"a": 3.86, "b": 16.126, "c": 6.817}, "sites": [["Ca", "4a", 0, 0.0236, 0], ["Ca", "4a", 0, 0.2079, 0.2976], ["Be", "4a", 0, 0.3783, 0.0874], ["P", "4a", 0, 0.1594, 0.7177], ["P", "4a", 0, 0.4236, 0.7934]], "relaxed_in": "r²SCAN", "starting_structure": "a calculated one, made by putting other elements into a structure from the Materials Project or the Crystallography Open Database and relaxing it with the learned potential PET-OMat"}, "ground_state": {"method": "r²SCAN", "program": "dft", "energy_above_hull_meV_per_atom": 29, "magnetic_order": "none"}, "notes_on_the_results": {"notes": ["Every transition is moved up by 0.41 eV, which makes the least direct gap 1.60 eV, as in HSE06. The band gap in HSE06 is 0.45 eV, and without phonons nothing is absorbed between the two.", "The transition across r²SCAN's least direct gap, at a point near k = (0, 0.39, 0), is weak: its Kane energy 2|p|²/m is 0.20 eV, as a mean over polarisations (0.59 along a, 0.00 along b and 0.00 along c). The first transition at that point whose mean Kane energy is 1 eV or more lies 1.54 eV higher.", "Some polarisation reaches 1 per μm at 1.63 eV, and at 2.24 eV all of them do, a spread of 0.61 eV. By axis, it is first reached at 1.63 eV along a, 2.24 eV along b and 2.00 eV along c.", "Up to 9 eV, the mean ε₂, smoothed by 0.1 eV, has peaks of 10 at 3.5 eV, 9.7 at 5.2 eV and 9.6 at 5.7 eV.", "Light of 589 nm lies above the direct gap, so the index there is the real part of a complex one, which we haven't tested and which can change fast with the wavelength. The mean index rises by 0.1710 from 656 to 486 nm, for an Abbe number of 13.9, which doesn't count, since the crystal absorbs at or near those wavelengths.", "Sunlight (AM1.5G) offers 66.8 mA/cm² above the band gap of 0.45 eV, of which a film 500 nm thick on a mirror, with no reflection at its front, absorbs 21.2 by direct transitions. With only the radiative loss of a perfect absorber with that gap, a film's efficiency would be 3.3%. With so indirect a gap a real film also absorbs with a phonon's help, as silicon does, and could be far more efficient.", "The onsets share the error of HSE06's gap. In our tests on 27 semiconductors to which it gave under 1 eV, HSE06 missed the measured gap by 0.2 eV on average.", "The remaining notes are on the crystal's structure and ground state.", "The crystal lies 29 meV per atom above another structure of this formula, one from our own calculations in space group Ibam.", "In r²SCAN, a gap as narrow as this crystal's is often half the real one, or less."]}, "run_times": {"this_property": ["HSE06 single point with band energies (10 atoms, 80 k-points, bands at 2 k-points): 20 s on 16 vCPUs (AMD EPYC).", "r²SCAN single point with independent-particle optics (10 atoms, 162 k-points, 93 bands, k·p interpolation between the k-points): 47 s on 4 vCPUs (Intel Xeon).", "r²SCAN single point with independent-particle optics (10 atoms, 162 k-points, 1 k-point for the optics, 35 empty bands): 17 s on 4 vCPUs (AMD EPYC).", "Together these used 9.6 vCPU-minutes."]}}